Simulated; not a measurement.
{"formula": "FeRhPt2", "space_group": "Cmmm", "property": "magnetocrystalline anisotropy and orbital moments", "method": {"name": "r²SCAN with spin–orbit coupling, in the projected form, by second variation, summed by tetrahedra", "program": "dft", "known_error": "On 20 ferromagnetic metals in our tests, given their measured structures and orders, it had the measured easy direction for 16 and the anisotropy constant within a factor of two for 10, but another order can reverse its sign. r²SCAN has no unique form for spins that can tilt. On 60 random magnets with small cells, in the DFT code but with smearing, older PAW data and coarser k-meshes, the spin–orbit part in its multicollinear form, which we trust less, differed from the projected form's by a median of 21%, and had the other sign for 6. In the projected form, second variation came within 10% of self-consistent runs for 56 of the 58 of those that had both."}, "notes": ["The anisotropy field is 2K/M, the magnetic hardness is √(K/μ₀M²), and the bound on the energy product is for a coercivity as large as that field.", "With so heavy an element, second variation can be a third off a self-consistent result.", "The anisotropy is for 0 K, and includes the dipolar energy. We haven't tested the orbital moments against measurements.", "The remaining notes are on the crystal's structure and ground state.", "r²SCAN puts the magnetic metals Cr, Fe and Co too low in energy beside many of their compounds, so one that has been made can seem unstable, most of all where that element is among its competing phases.", "r²SCAN can give a metal moments that are too large, or that the real one lacks, and can choose the wrong order."], "structure": {"cell": {"a": 5.424, "b": 7.738, "c": 2.726}, "sites": [["Fe", "2a", 0, 0, 0], ["Rh", "2b", 0.5, 0, 0], ["Pt", "4f", 0.25, 0.25, 0.5]], "relaxed_in": "r²SCAN", "starting_structure": "a calculated one from the Alexandria database"}, "values": {"anisotropy_constant_MJ_per_m3": 1.32, "anisotropy_energy_meV_per_magnetic_atom": 0.47, "easy_axis": "b", "hard_axis": "c", "direction_is_clear_of_the_k_point_error": true, "anisotropy_field_T": 3.7, "magnetic_hardness_parameter": 1.43, "bound_on_the_energy_product_kJ_per_m3": 162, "spin_magnetisation_T": 0.9, "orbital_moments_μB": {"spins along b": {"Fe": 0.066, "Rh": 0.043, "Pt": 0.057}, "spins along a": {"Fe": 0.07, "Rh": 0.035, "Pt": 0.059}}}, "ground_state": {"method": "r²SCAN", "program": "dft", "energy_above_hull_meV_per_atom": 39, "magnetic_order": "ferromagnetic"}, "notes_on_the_results": {"notes": ["Spin–orbit coupling is added to the collinear state by second variation. In r²SCAN the spin moments within atomic spheres are Fe 3.43, Rh 0.48, Pt 0.33 μB. The magnetic atoms are taken to be those of Fe.", "The easiest direction is b. Spins along a cost 0.47 meV per magnetic atom more, and along c, the hardest, 3.64. The barrier between the first two is K = 1.32 MJ/m³, to within about 0.27 from the k-points and how they are summed.", "In meV per magnetic atom, the energy along a less that along b is made of +0.46 from spin–orbit coupling in second variation with smearing, +0.01 from removing the smearing and +0.00 from the dipolar fields between the atoms (without a sample's shape). Half the change in each element's spin–orbit energy is Fe −0.47, Rh −0.16, Pt +1.20. That splits what two elements cause together equally between them, and would add up to the first part if second order were exact.", "Orbital moments are means over a site's atoms, projected on orthogonalised (Löwdin) atomic orbitals, in second variation, and positive where parallel to the atom's spin.", "The dipolar part is summed over the spin density of the run without spin–orbit coupling. It leaves out each atom's field on itself, taking an atom to be all the points that lie nearest to it.", "In its projected form, r²SCAN sees the spin density only along the direction that is being tested, so a tilt of the spins away from that direction has no exchange field.", "The moments in this calculation differ from the ground state's by up to 0.15 μB, so it may be in another electronic state, with another anisotropy.", "The finest k-mesh has 18,522 points. The directions' energies are summed on it by tetrahedra, which have no smearing but converge more slowly with the k-mesh. The density, the spin and orbital moments and the elements' shares have a Gaussian smearing of 0.1 eV. The PAW data and the cutoff, of 627 eV, are the defaults of the DFT code.", "The remaining notes are on the crystal's structure and ground state.", "The crystal lies 39 meV per atom above another structure of this formula, one from OQMD in space group P4/mmm."]}, "run_times": {"this_property": ["r²SCAN single point (4 atoms, 686 k-points, spin-polarised): 40 s on 4 vCPUs (Intel Xeon).", "NumPy and SciPy, dipolar sum over the spin density: 3 s on 4 vCPUs (Intel Xeon).", "r²SCAN single point with force-theorem magnetic anisotropy, continued from the converged state, 2 runs (4 atoms, 686 k-points, spin-polarised): 5.3 min (5,488-point k-mesh for the non-self-consistent bands) and 11 min (18,522-point k-mesh for the non-self-consistent bands) on 4 vCPUs (Intel Xeon).", "Together these used 68 vCPU-minutes."]}}